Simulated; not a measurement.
{"formula": "PbTaSbO6", "space_group": "P-31c", "property": "refractive index and optical absorption", "method": {"name": "r²SCAN by independent particles, moved to HSE06's gap, without excitons, local fields, phonons or spin–orbit coupling", "program": "dft", "known_error": "In our tests on 54 crystals with direct gaps over 1.2 eV, it missed the refractive index measured below the gap by 3% on average, while Abbe numbers were about a quarter too high, and absorption near the edge was often only half the measured."}, "notes": ["If p, d or f levels of Pb and Sb form a band edge, spin–orbit coupling mixes them, which can brighten a weak or forbidden transition, though not one that parity forbids, and can shrink the spread between polarisations.", "The onsets share the error of HSE06's gap. In our tests on 25 oxides of early transition metals to which it gave 2 to 4 eV, HSE06 missed the measured gap, mostly an edge of absorption, by 0.4 eV on average, and was usually too wide.", "The remaining notes are on the crystal's structure and ground state.", "The gap in r²SCAN is typically 20 to 30% too narrow, by our tests."], "values": {"refractive_index_at_long_wavelengths": 2.07, "electronic_permittivity": 4.27, "refractive_index_at_589_nm": 2.12, "refractive_index_at_589_nm_by_polarisation": {"across c": 2.14, "along c": 2.09}, "birefringence_at_long_wavelengths": 0.049, "birefringence_at_589_nm": 0.048, "abbe_number": 25, "onset_of_direct_absorption_at_1_per_μm_eV": 4.33, "onset_above_band_gap_eV": 1.33, "onset_of_direct_absorption_at_10_per_μm_eV": 5.18, "direct_absorption_at_589_nm_per_μm": 0, "efficiency_of_an_ideal_solar_cell_0.5_μm_thick_by_direct_absorption_percent": 1.6}, "structure": {"cell": {"a": 5.351, "c": 10.65}, "sites": [["Pb", "2b", 0, 0, 0], ["Ta", "2c", "1/3", "2/3", 0.25], ["Sb", "2d", "2/3", "1/3", 0.25], ["O", "12i", -0.0007, 0.3839, 0.147]], "relaxed_in": "r²SCAN", "starting_structure": "a calculated one from the Alexandria database"}, "ground_state": {"method": "r²SCAN", "program": "dft", "energy_above_hull_meV_per_atom": 51, "magnetic_order": "none"}, "notes_on_the_results": {"notes": ["Every transition is moved up by 0.81 eV, which makes the least direct gap 3.00 eV, as in HSE06. That is also its band gap.", "The transition across r²SCAN's least direct gap, at Γ, is weak: its Kane energy 2|p|²/m is 0.39 eV, as a mean over polarisations (0.00 across c and 1.2 along c). The first transition at that point whose mean Kane energy is 1 eV or more lies 2.26 eV higher.", "Direct absorption that is under 1 per μm, but can still matter in a thick piece, begins at the least direct gap of 3.00 eV.", "Some polarisation reaches 1 per μm at 3.09 eV, and each has done so by 4.26 eV. But they don't all reach it at once until 4.61 eV. By axis, it is first reached at 4.25 eV across c and 3.09 eV along c.", "Up to 10 eV, the mean ε₂, smoothed by 0.1 eV, has peaks of 0.58 at 4.8 eV, 5.4 at 5.8 eV, 6.7 at 6.8 eV and 3.1 at 9.5 eV.", "Sunlight (AM1.5G) offers 1.9 mA/cm² above the band gap of 3.00 eV, of which a film 500 nm thick on a mirror, with no reflection at its front, absorbs 0.7. With only the radiative loss of a perfect absorber with that gap, a film's efficiency would be 1.6%."]}, "run_times": {"this_property": ["HSE06 single point with band energies (18 atoms, 48 k-points, bands at 1 k-point): 18 s on 16 vCPUs (Intel Xeon).", "r²SCAN single point with independent-particle optics (18 atoms, 75 k-points, 144 bands, k·p interpolation between the k-points): 51 s on 4 vCPUs (Intel Xeon).", "r²SCAN single point with independent-particle optics (18 atoms, 75 k-points, 1 k-point for the optics, 37 empty bands): 16 s on 4 vCPUs (Intel Xeon).", "Together these used 9.3 vCPU-minutes."]}}